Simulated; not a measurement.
{"formula": "SrPd4Sn2", "space_group": "I4/mcm", "property": "electric field gradients and quadrupole couplings", "method": {"name": "r²SCAN", "program": "our DFT code", "known_error": "In our tests on 74 crystals, 83 quadrupole couplings of various elements lay typically 10% from the measured ones, and within 25% four times in five, though small ones can be far off."}, "notes": ["The gradients are for atoms at rest. Vzz is the tensor's principal value of largest size. A coupling is the size of eQVzz/h, for the isotope's tabulated quadrupole moment Q (Stone, IAEA, INDC(NDS)-0833, 2021).", "Spin–orbit coupling is left out, which can move the gradients at and beside Sn. In our tests it moved some heavy elements' by next to nothing, and Bi's in Bi₂Se₃ by over half.", "The gradient at Pd is what is left of large parts that cancel. In our repeats of gradients over 0.3 × 10²¹ V/m² that passed our other checks, our DFT code's and VASP's sizes differed by over a quarter at 3 of 36 sites of Pd and 12 of 55 of Pt."], "caution": "Some of these results are doubtful; see the notes after them.", "values": {"sites": {"Sr": {"Vzz_1e21_V_per_m2": 10.6, "asymmetry": 0.0, "isotope": "87Sr", "quadrupole_coupling_size_MHz": 78.1, "highest_NQR_line_MHz": 13.0}, "Pd": {"Vzz_1e21_V_per_m2": -5.52, "asymmetry": 0.98, "isotope": "105Pd", "quadrupole_coupling_size_MHz": 88.0, "highest_NQR_line_MHz": 23.4}, "Sn": {"Vzz_1e21_V_per_m2": 8.66, "asymmetry": 0.88}}}, "structure": {"cell": {"a": 8.169, "c": 8.482}, "sites": [["Sr", "4a", 0, 0, 0.25], ["Pd", "16l", 0.146, 0.646, 0.163], ["Sn", "8h", 0.3485, 0.8485, 0]], "relaxed_in": "r²SCAN", "starting_structure": "a calculated one, made by putting other elements into a structure from the Materials Project or the Crystallography Open Database and relaxing it with the learned potential PET-OMat"}, "ground_state": {"method": "r²SCAN", "program": "our DFT code", "energy_above_hull_meV_per_atom": 0, "magnetic_order": "none"}, "notes_on_the_results": {"notes": ["By Löwdin's projections, Pd's d orbitals hold 9.40 electrons, and dxy + dx²−y² − (dxz + dyz)/2 − dz² is +0.03, with z along the axis of Vzz. These counts move charge from anions to cations, so they compare only between sites with like neighbours, and to about 0.03 electron. A positive imbalance makes Vzz more positive, but uneven p orbitals, which aren't counted, often outweigh it.", "At Sr and Sn, a coarser mesh of k-points may change the gradient by up to a quarter, or by 0.04 × 10²¹ V/m² where it is small.", "Where the asymmetry is near 1, Vzz's sign and axis say little."]}, "run_times": {"this_property": ["Our DFT code, r²SCAN single point with electric field gradients (14 atoms, 9×9×9 k-mesh): 13 s on 16 vCPUs (AMD EPYC).", "Our DFT code, r²SCAN single point with electric field gradients (14 atoms, 7×7×7 k-mesh): 18 s on 4 vCPUs (AMD EPYC).", "Our DFT code, r²SCAN single point (14 atoms, 7×7×7 k-mesh): 35 s on 4 vCPUs (AMD EPYC).", "Together these used 7.0 vCPU-minutes."]}}